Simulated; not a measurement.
{"formula": "H6Si2O", "space_group": "P2_12_12_1", "property": "relaxed structure and formation energy", "method": {"name": "r²SCAN+rVV10", "program": "dft", "known_error": "On molecular and organic crystals with hydrogen in our tests, none with a Hubbard U, it put 14 formation energies 0.1 eV per atom below their measured enthalpies, and made volumes 5% too small, on average. Its competing phases and elements may have used any of our builds. Put on one zero, their energies agreed within 0.13 meV per atom in nine of ten, but about one magnetic run in fifty ended in another state."}, "notes": ["The hull is built from a list of measured and predicted phases of these elements, in the same method. Most of those were relaxed by a learned potential and then loosely by DFT, which in a few left the potential's cell as it was.", "The formation energy leaves out zero-point energy, which matters with so much hydrogen.", "The cohesive energy is relative to free atoms, and not to free molecules.", "A label such as H1 counts that element's sites, in the structure's order.", "Our list of phases has no other structure of this formula, so none was compared.", "In a crystal of molecules, the gap in r²SCAN+rVV10 was typically 35 to 45% narrower than by G₀W₀ in our tests."], "values": {"formation_energy_eV_per_atom": -0.46, "energy_above_hull_meV_per_atom": 53, "cohesive_energy_eV_per_atom": 3.4, "band_gap_eV": 5.7, "gap_is_direct": false, "least_direct_gap_eV": 5.82, "density_g_per_cm3": 1.23, "volume_Å3_per_atom": 11.75, "magnetic_order": "none", "dimensions_of_bonding": 0, "is_polar": false, "nearest_neighbours_Å": {"H–Si": 1.48, "Si–O": 1.64}, "neighbours": {"H1, H2, H3, H4, H5 and H6": "1 Si at 1.48 to 1.49 Å", "Si1 and Si2": "3 H at 1.48 to 1.49 Å and 1 O at 1.64 to 1.65 Å [SiH₃O tetrahedron]", "O": "2 Si at 1.64 and 1.65 Å (141° apart)"}, "shortest_distances_of_other_pairs_Å": {"Si–Si": 3.1}, "lowest_mixture_of_other_formulas": [{"formula": "H2", "space_group": "I4/mmm", "share_of_atoms": 0.667, "formation_energy_eV_per_atom": -0.004, "structure_is_from": "the Materials Project"}, {"formula": "SiO2", "space_group": "P3_221", "share_of_atoms": 0.167, "formation_energy_eV_per_atom": -3.055, "structure_is_from": "the Materials Project"}, {"formula": "Si", "share_of_atoms": 0.167}], "energy_above_that_mixture_meV_per_atom": 53}, "measured": ["Measured at 108 K: a = 4.660 Å, b = 7.790 Å and c = 12.970 Å (Barrow et al., Acta Crystallographica B 35, 2093, 1979; COD 2107417). The relaxed volume is 10.2% smaller. In the measured cell, the relaxed fractional coordinates put every atom but H within 0.11 Å of its measured place, and every H within 0.59 Å. A measured place of H is often rough, above all where it was found with X-rays, which hardly see H and put it too near the atom that it is bonded to.", "Measured: volume 13.08 Å³/atom (diffraction)."], "structure": {"cell": {"a": 4.499, "b": 7.551, "c": 12.45}, "sites": [["H", "4a", 0.0911, 0.2103, 0.3429], ["H", "4a", 0.0382, 0.1542, 0.5611], ["H", "4a", 0.0594, -0.013, 0.963], ["H", "4a", -0.0019, 0.8466, 0.5082], ["H", "4a", 0.2109, 0.4004, 0.1907], ["H", "4a", 0.2846, 0.7718, 0.2919], ["Si", "4a", 0.0369, 0.2451, 0.2275], ["Si", "4a", 0.2054, 0.9874, 0.5449], ["O", "4a", 0.1463, 0.0692, 0.1601]], "relaxed_in": "r²SCAN+rVV10", "before_relaxation": {"source": "a measured one from the Crystallography Open Database", "space_group": "P2_12_12_1", "cell": {"a": 4.66, "b": 7.79, "c": 12.97}, "sites": [["H", "4a", 0.059, 0.158, 0.313], ["H", "4a", 0.071, 0.154, 0.566], ["H", "4a", 0.093, 0.012, 0.982], ["H", "4a", 0.095, 0.866, 0.509], ["H", "4a", 0.205, 0.366, 0.194], ["H", "4a", 0.227, 0.736, 0.29], ["Si", "4a", 0.0401, 0.2321, 0.225], ["Si", "4a", 0.2207, 0.9904, 0.5478], ["O", "4a", 0.1311, 0.0649, 0.1569]]}}, "notes_on_the_results": {"notes": ["DFT reaches this structure both by itself and after a learned potential has taken the relaxation's first steps. No distortion of lower symmetry was looked for, except any that an order of spins or orbitals brings, so the crystal may be unstable against one.", "Its volume ends 10% smaller than in the measured structure from which it began. The calculation leaves out thermal and zero-point expansion.", "Through its 3 H and 1 O, each Si shares a corner with 1 Si (Si–O–Si 141°).", "The strongest bonds, judged by their lengths, form separate H₆Si₂O groups, and the shortest contact between those is H–H at 2.48 Å. Between atoms other than H it is Si–O at 2.94 Å.", "The formation energy is relative to H₂ molecules, diamond Si and O₂ molecules.", "The relaxed crystal is itself among the listed phases, one from the Materials Project, and the Materials Project or the COD lists a sample in its space group.", "No moments survive from a start with parallel spins.", "The band gap is indirect, from Γ to a point near k = (0.22, 0, 0.33). The least direct gap lies at a point near k = (0.15, 0, 0.33). Here k is in the reciprocal axes of the conventional cell."]}, "run_times": {"relaxation_and_ground_state": ["The learned potential PET-MAD, first guess at the structure, which DFT may not use (36 atoms): 17 s on 4 vCPUs (AMD EPYC).", "r²SCAN+rVV10 single point, 2 runs (36 atoms, 24 k-points, spin-polarised): 8 to 13 s each on 16 vCPUs (AMD EPYC).", "r²SCAN+rVV10 relaxation, 5 runs (36 atoms): from 8 s (30 k-points, 2 steps) to 16 s (24 k-points, 9 steps) on 16 vCPUs (AMD EPYC), summing to 58 s.", "r²SCAN+rVV10 single point with band energies, 3 runs (36 atoms, 30 k-points): from 8 s (bands at 11 k-points) to 13 s (bands at 49 k-points) on 16 vCPUs (AMD EPYC), summing to 33 s.", "Together these used 31 vCPU-minutes."]}}